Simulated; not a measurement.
{"formula": "RbNaWS4", "space_group": "P2_1/m", "property": "electric field gradients and quadrupole couplings", "method": {"name": "r²SCAN+rVV10", "program": "dft", "known_error": "In our tests on 74 crystals, 83 quadrupole couplings of various elements lay typically 10% from the measured ones, and within 25% four times in five, though small ones can be far off."}, "notes": ["The gradients are for atoms at rest. Vzz is the tensor's principal value of largest size. A coupling is the size of eQVzz/h, for the isotope's tabulated quadrupole moment Q (Stone, IAEA, INDC(NDS)-0833, 2021). A site's number counts its element's sites in the structure's order.", "Spin–orbit coupling is left out, which can move the gradients at and beside W. In our tests it moved some heavy elements' by next to nothing, and Bi's in Bi₂Se₃ by over half.", "We haven't compared a gradient at W with measurement, so the known error doesn't cover it.", "The remaining notes are on the crystal's structure and ground state.", "The gap in r²SCAN+rVV10 is typically 20 to 30% too narrow, by our tests."], "structure": {"cell": {"a": 6.552, "b": 6.9, "c": 8.977, "beta": 108.45}, "sites": [["Rb", "2e", 0.2189, 0.25, 0.4275], ["Na", "2e", 0.2714, 0.25, 0.9551], ["W", "2e", 0.7042, 0.25, 0.8165], ["S", "2e", 0.9006, 0.25, 0.0629], ["S", "2e", 0.9033, 0.25, 0.6592], ["S", "4f", 0.5089, 0.4964, 0.23]], "relaxed_in": "r²SCAN+rVV10", "starting_structure": "a calculated one from the Alexandria database"}, "values": {"sites": {"Rb": {"Vzz_1e21_V_per_m2": -1.95, "asymmetry": 0.6, "isotope": "87Rb", "quadrupole_coupling_size_MHz": 6.29, "highest_NQR_line_MHz": 3.33}, "Na": {"Vzz_1e21_V_per_m2": 0.49, "asymmetry": 0.41, "Vzz_axis": "along b", "isotope": "23Na", "quadrupole_coupling_size_MHz": 1.24, "highest_NQR_line_MHz": 0.636}, "W": {"Vzz_1e21_V_per_m2": 4.84, "asymmetry": 0.51}, "S1": {"Vzz_1e21_V_per_m2": 0.3, "asymmetry": 0.63, "isotope": "33S", "quadrupole_coupling_size_MHz": 0.5, "highest_NQR_line_MHz": 0.266}, "S2": {"Vzz_1e21_V_per_m2": 0.94, "asymmetry": 0.31, "isotope": "33S", "quadrupole_coupling_size_MHz": 1.58, "highest_NQR_line_MHz": 0.804}, "S3": {"Vzz_1e21_V_per_m2": -0.96, "asymmetry": 0.52, "isotope": "33S", "quadrupole_coupling_size_MHz": 1.61, "highest_NQR_line_MHz": 0.84}}}, "ground_state": {"method": "r²SCAN+rVV10", "program": "dft", "energy_above_hull_meV_per_atom": 3, "magnetic_order": "none"}, "run_times": {"this_property": ["r²SCAN+rVV10 single point with electric field gradients (14 atoms, 96 k-points): 12 s on 16 vCPUs (Intel Xeon)."]}}